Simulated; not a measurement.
{"formula": "Rb4LaAc3S8", "space_group": "R-3m", "property": "electric field gradients and quadrupole couplings", "method": {"name": "r²SCAN+rVV10", "program": "dft", "known_error": "In our tests on 74 crystals, 83 quadrupole couplings of various elements lay typically 10% from the measured ones, and within 25% four times in five, though small ones can be far off."}, "notes": ["The gradients are for atoms at rest. Vzz is the tensor's principal value of largest size. A coupling is the size of eQVzz/h, for the isotope's tabulated quadrupole moment Q (Stone, IAEA, INDC(NDS)-0833, 2021). A site's number counts its element's sites in the structure's order.", "We haven't compared a gradient at Ac with measurement, so the known error doesn't cover it.", "The values leave out spin–orbit coupling.", "The remaining notes are on the crystal's structure and ground state.", "The gap in r²SCAN+rVV10 is typically 20 to 30% too narrow, by our tests."], "values": {"sites": {"Rb1": {"Vzz_1e21_V_per_m2": -3.11, "asymmetry": 0.0, "isotope": "87Rb", "quadrupole_coupling_size_MHz": 10.0, "highest_NQR_line_MHz": 5.01}, "Rb2": {"Vzz_1e21_V_per_m2": -3.75, "asymmetry": 0.17, "isotope": "87Rb", "quadrupole_coupling_size_MHz": 12.1, "highest_NQR_line_MHz": 6.09}, "La": {"Vzz_1e21_V_per_m2": 5.58, "asymmetry": 0.0, "Vzz_axis": "along c", "isotope": "139La", "quadrupole_coupling_size_MHz": 27.8, "highest_NQR_line_MHz": 5.95}, "Ac": {"Vzz_1e21_V_per_m2": 15.6, "asymmetry": 0.18}, "S1": {"Vzz_1e21_V_per_m2": 0.49, "asymmetry": 0.0, "isotope": "33S", "quadrupole_coupling_size_MHz": 0.82, "highest_NQR_line_MHz": 0.41}, "S2": {"Vzz_1e21_V_per_m2": 0.67, "asymmetry": 0.53, "isotope": "33S", "quadrupole_coupling_size_MHz": 1.12, "highest_NQR_line_MHz": 0.585}}}, "structure": {"cell": {"a": 8.803, "c": 22.858}, "sites": [["Rb", "3a", 0, 0, 0], ["Rb", "9e", 0.5, 0, 0], ["La", "3b", 0, 0, 0.5], ["Ac", "9d", 0.5, 0, 0.5], ["S", "6c", 0, 0, 0.236], ["S", "18h", 0.1634, 0.8366, 0.5681]], "relaxed_in": "r²SCAN+rVV10", "starting_structure": "a calculated one from the Alexandria database"}, "ground_state": {"method": "r²SCAN+rVV10", "program": "dft", "energy_above_hull_meV_per_atom": 3, "magnetic_order": "none"}, "run_times": {"this_property": ["r²SCAN+rVV10 single point with electric field gradients (16 atoms, 108 k-points): 16 s on 16 vCPUs (Intel Xeon)."]}}